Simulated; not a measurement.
{"formula": "Ca2MgZn9", "space_group": "R-3m", "property": "Bader charges", "method": {"name": "r²SCAN, with Bader's analysis of the density", "program": "our DFT code", "known_error": "In our tests on over 100 crystals, our DFT code's and VASP's mean charges of an element differed by 0.01 e in the median, and by about 0.3 e at most, in perchlorates, where our DFT code's match a calculation with all the electrons."}, "notes": ["Sites are numbered by element in the order of the structure's list, and are given only where an element's atoms differ by 0.05 e or more.", "A Bader charge is not an oxidation state: in a salt it's usually smaller, and in an alloy it also counts how the atoms share the space.", "Our own script averages the atoms' charges, and gives any maximum of the density on a bond between two like atoms of a non-metal or metalloid to those atoms.", "Electrons between the atoms, as in an electride, count as an atom's unless the density has a maximum there."], "values": {"mean_charges_e": {"Ca": 1.3, "Mg": 1.52, "Zn": -0.46}, "charges_of_unlike_sites_e": {"Zn1": -0.63, "Zn2": -0.37, "Zn3": -0.46}, "mean_basin_volumes_Å3": {"Ca": 13.9, "Mg": 8.4, "Zn": 19.6}}, "structure": {"cell": {"a": 5.357, "c": 25.67}, "sites": [["Ca", "6c", 0, 0, 0.1418], ["Mg", "3a", 0, 0, 0], ["Zn", "3b", 0, 0, 0.5], ["Zn", "6c", 0, 0, 0.3342], ["Zn", "18h", 0.165, 0.835, 0.2519]], "relaxed_in": "r²SCAN", "starting_structure": "a calculated one from the Alexandria database"}, "ground_state": {"method": "r²SCAN", "program": "our DFT code", "energy_above_hull_meV_per_atom": 104, "magnetic_order": "none"}, "run_times": {"this_property": ["Our DFT code, r²SCAN single point with Bader charges (12 atoms, 500 k-points): 64 s on 4 vCPUs (Intel Xeon)."]}}